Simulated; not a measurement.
{"formula": "Sc4Mo3", "space_group": "Cmme", "property": "magnetic moments under pressure", "method": {"name": "r²SCAN, from cells of slightly less and more volume with the shape and atoms relaxed, at 0 K", "program": "dft", "known_error": "In our tests of r²SCAN on three strongly magnetic metals, the net moment's fall with pressure was within 12% of the measured one in two of them, but three times too small in YFe₂, and in 29 crystals whose d ln m/d ln V was 1 or more, another meta-GGA found no magnetic order in half, and typically differed by a factor of two in the rest."}, "notes": ["The remaining notes are on the crystal's structure and ground state.", "r²SCAN can give a metal moments that are too large, or that the real one lacks, and can choose the wrong order."], "caution": "Some of these results are doubtful; see the notes after them.", "values": {"log_moment_slope_with_log_volume": 1.49, "hydrostatic_bulk_modulus_GPa": 84.1}, "structure": {"cell": {"a": 4.594, "b": 26.715, "c": 4.614}, "sites": [["Sc", "8m", 0, 0.0913, 0.2487], ["Sc", "8m", 0, 0.1878, 0.7419], ["Mo", "4g", 0, 0.25, 0.2215], ["Mo", "8m", 0, 0.0258, 0.7496]], "relaxed_in": "r²SCAN", "starting_structure": "a calculated one from the Alexandria database"}, "ground_state": {"method": "r²SCAN", "program": "dft", "energy_above_hull_meV_per_atom": 99, "magnetic_order": "antiferromagnetic"}, "notes_on_the_results": {"notes": ["With 2% less and more volume (steps of 0.02 in ln V), and the shape and atoms relaxed, in the same magnetic order, the pressure changes by +1.76 and −1.61 GPa, which is a bulk modulus of 84.1 GPa. Each 1% of volume changes a by 0.19%, b by 0.60% and c by 0.21%.", "The integral of the spin density's size, which is 0.23 μB per atom, changes by −3.29% when squeezed and by +2.67% when stretched, so d ln m/d ln V is 1.49.", "A small strain leads to a lower energy, so the structure may be unstable, and these results are for it with its symmetry kept.", "The remaining notes are on the crystal's structure and ground state.", "The crystal's relaxation began in space group I4/mmm with 7 atoms in the primitive cell, and didn't keep that symmetry.", "Against the structure on which the magnetic orders were first compared, the lowest one's relaxation shifts atoms by up to 0.13 Å."]}, "run_times": {"this_property": ["r²SCAN relaxation in a fixed cell, 6 runs (28 atoms, 240 k-points, spin-polarised): from 4.4 min to 11 min (both of those: 3 steps) on 16 vCPUs (Intel Xeon), summing to 51 min."]}}